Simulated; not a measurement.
{"series": "Permittivity and gap: perovskite SrMO₃ with 1 Ce for M in 8 formula units, stress-free", "what_changes": "M", "about": "These values are gathered from the members' own records, and the series may have further members that aren't given here. A pair of members is compared in the methods that have both. The methods disagree on it if two put it in opposite orders, each by more than any stated margin, and it's otherwise too close to tell if one is within that margin. Signs are counted likewise. A percentage is null where the mean size is within the margin. Agreement between methods doesn't show that they're right.", "quantities": [{"quantity": "1000 over the mean static permittivity", "methods_and_checks": [{"for": ["Hf", "Zr"], "about": "DFT in VASP at 0 K, in small ordered cells, from structures that the learned potential PET-MAD proposed. Each functional has its own relaxations. A ferroelectric cell's permittivity is that of one frozen domain. So a dopant or strain that makes it more polar can lower it here, and yet raise it at room temperature, by bringing the Curie point nearer. No such permittivity has a check against measurements. Of the checks against measurements that bear on such cells, r²SCAN+rVV10 passed 2 and missed 1, as the members' records say. It missed the check of changes with doping and alloying. A doped cell is one arrangement in one shape of cell, either of which can decide the sign of a change."}, {"for": ["Ti"], "about": "DFT in VASP at 0 K, in small ordered cells, from structures that the learned potential PET-MAD proposed. Each functional has its own relaxations. A ferroelectric cell's permittivity is that of one frozen domain. So a dopant or strain that makes it more polar can lower it here, and yet raise it at room temperature, by bringing the Curie point nearer. No such permittivity has a check against measurements. Of the checks against measurements that bear on such cells, r²SCAN+rVV10 passed 2 and missed 3, as the members' records say. It missed the check of changes with doping and alloying. A doped cell is one arrangement in one shape of cell, either of which can decide the sign of a change. Undoped SrTiO₃ is slightly ferroelectric here in r²SCAN+rVV10 and PBEsol, but not in the LDA, so a change that undoes this can raise its permittivity. The real crystal isn't polar even when cold, because of its ions' quantum motion, which is left out here."}], "members": [{"member": "Hf", "r²SCAN+rVV10": 34.4, "PBEsol": 31.8, "LDA": 34.3}, {"member": "Ti", "note": "By formal charges, its ions' shifts give a polarisation in µC/cm² of 23.7 in r²SCAN+rVV10, 25.6 in PBEsol and 23.2 in the LDA. Its own record lists a doubt.", "r²SCAN+rVV10": 19.6, "PBEsol": 20.4, "LDA": 19.7}, {"member": "Zr", "r²SCAN+rVV10": 28.3, "PBEsol": 26.4, "LDA": 29.7}], "agreement": {"margin": 0.5, "all methods": {"on_each_member's_sign": {"agree": 3, "disagree": 0}, "on_each_pair's_order": {"agree": 3, "disagree": 0}}, "PBEsol against r²SCAN+rVV10": {"on_each_member's_sign": {"agree": 3, "disagree": 0}, "on_each_pair's_order": {"agree": 3, "disagree": 0}, "mean_difference": -1.23, "mean_absolute_difference_as_percent_of_the_mean_size": 6.4, "mean_absolute_difference_in_changes_between_members_as_percent_of_their_mean_size": 23.0}, "LDA against r²SCAN+rVV10": {"on_each_member's_sign": {"agree": 3, "disagree": 0}, "on_each_pair's_order": {"agree": 3, "disagree": 0}, "mean_difference": 0.467, "mean_absolute_difference_as_percent_of_the_mean_size": 1.9, "mean_absolute_difference_in_changes_between_members_as_percent_of_their_mean_size": 10.1}}}, {"quantity": "the permittivity between fields of ±1 MV/cm along the most polarisable axis", "methods_and_checks": [{"for": ["Hf", "Zr"], "about": "DFT in VASP at 0 K, in small ordered cells, from structures that the learned potential PET-MAD proposed. Each functional has its own relaxations. For such cells it has no check against measurements. A doped cell is one arrangement in one shape of cell, either of which can decide the sign of a change."}, {"for": ["Ti"], "about": "DFT in VASP at 0 K, in small ordered cells, from structures that the learned potential PET-MAD proposed. Each functional has its own relaxations. Of the checks against measurements that bear on such cells, r²SCAN+rVV10 passed none and missed 1, as the members' records say. A doped cell is one arrangement in one shape of cell, either of which can decide the sign of a change."}], "members": [{"member": "Hf", "r²SCAN+rVV10": 31.1, "PBEsol": 34.5, "LDA": 32.3}, {"member": "Ti", "note": "Its own record lists a doubt.", "r²SCAN+rVV10": 55.3, "PBEsol": 52.5, "LDA": 52.1}, {"member": "Zr", "r²SCAN+rVV10": 38.4, "PBEsol": 43.0, "LDA": 38.1}], "agreement": {"margin": 1.6, "all methods": {"on_each_member's_sign": {"agree": 3, "disagree": 0}, "on_each_pair's_order": {"agree": 3, "disagree": 0}}, "PBEsol against r²SCAN+rVV10": {"on_each_member's_sign": {"agree": 3, "disagree": 0}, "on_each_pair's_order": {"agree": 3, "disagree": 0}, "mean_difference": 1.73, "mean_absolute_difference_as_percent_of_the_mean_size": 8.7, "mean_absolute_difference_in_changes_between_members_as_percent_of_their_mean_size": 30.6}, "LDA against r²SCAN+rVV10": {"on_each_member's_sign": {"agree": 3, "disagree": 0}, "on_each_pair's_order": {"agree": 3, "disagree": 0}, "mean_difference": -0.767, "mean_absolute_difference_as_percent_of_the_mean_size": 3.8, "mean_absolute_difference_in_changes_between_members_as_percent_of_their_mean_size": 18.2}}}, {"quantity": "the gap, in eV", "methods_and_checks": ["DFT in VASP at 0 K, in small ordered cells, from structures that the learned potential PET-MAD proposed. Each functional has its own relaxations, but for the hybrids and any G₀W₀, which are on the r²SCAN+rVV10 structures. Of the checks against measurements that bear on such cells, HSE06 passed 1 and missed none, as the members' records say. A doped cell is one arrangement in one shape of cell, either of which can decide the sign of a change."], "members": [{"member": "Hf", "r²SCAN+rVV10": 2.85, "PBEsol": 2.6, "LDA": 2.62, "HSE06": 4.62, "dielectric-dependent hybrid": 5.04}, {"member": "Ti", "note": "Its own record lists a doubt.", "r²SCAN+rVV10": 2.73, "PBEsol": 2.47, "LDA": 2.33, "HSE06": 4.0, "dielectric-dependent hybrid": 4.08}, {"member": "Zr", "r²SCAN+rVV10": 2.84, "PBEsol": 2.58, "LDA": 2.61, "HSE06": 4.6, "dielectric-dependent hybrid": 4.91}], "agreement": {"margin": 0.02, "all methods": {"on_each_member's_sign": {"agree": 3, "disagree": 0}, "on_each_pair's_order": {"agree": 2, "disagree": 0, "too_close_to_tell": 1}}, "PBEsol against r²SCAN+rVV10": {"on_each_member's_sign": {"agree": 3, "disagree": 0}, "on_each_pair's_order": {"agree": 2, "disagree": 0, "too_close_to_tell": 1}, "mean_difference": -0.257, "mean_absolute_difference_as_percent_of_the_mean_size": 9.1, "mean_absolute_difference_in_changes_between_members_as_percent_of_their_mean_size": 8.3}, "LDA against r²SCAN+rVV10": {"on_each_member's_sign": {"agree": 3, "disagree": 0}, "on_each_pair's_order": {"agree": 2, "disagree": 0, "too_close_to_tell": 1}, "mean_difference": -0.287, "mean_absolute_difference_as_percent_of_the_mean_size": 10.2, "mean_absolute_difference_in_changes_between_members_as_percent_of_their_mean_size": 141.7}, "HSE06 against r²SCAN+rVV10": {"on_each_member's_sign": {"agree": 3, "disagree": 0}, "on_each_pair's_order": {"agree": 2, "disagree": 0, "too_close_to_tell": 1}, "mean_difference": 1.6, "mean_absolute_difference_as_percent_of_the_mean_size": 57.0, "mean_absolute_difference_in_changes_between_members_as_percent_of_their_mean_size": 416.7}, "dielectric-dependent hybrid against r²SCAN+rVV10": {"on_each_member's_sign": {"agree": 3, "disagree": 0}, "on_each_pair's_order": {"agree": 2, "disagree": 0, "too_close_to_tell": 1}, "mean_difference": 1.87, "mean_absolute_difference_as_percent_of_the_mean_size": 66.6, "mean_absolute_difference_in_changes_between_members_as_percent_of_their_mean_size": 700.0}}}]}